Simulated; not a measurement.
{"formula": "Cs2BeTe2", "space_group": "Ibam", "property": "effective masses", "method": {"name": "r²SCAN+rVV10 without spin–orbit coupling or phonons, as the bare bands' conductivity masses, averaged over each edge's carriers at 300 K", "program": "The DFT code and BoltzTraP2 26.3.1", "known_error": "In our tests against HSE06 with spin–orbit coupling, r²SCAN's mean masses were 8% off for the electrons of 12 semiconductors and 13% off for the holes of nine, which were mostly too light."}, "notes": ["A carrier's mass is the harmonic mean over directions.", "The distance to the next band is the least at one k-point, among the states within 0.1 eV of the edge.", "Spin–orbit coupling on its heavy atoms can change the masses markedly.", "Coordinates of k are in the reciprocal axes of the conventional cell.", "The remaining notes are on the crystal's structure and ground state.", "The gap in r²SCAN+rVV10 is typically 20 to 30% too narrow, by our tests."], "caution": "Some of these results are doubtful; see the notes after them.", "structure": {"cell": {"a": 7.704, "b": 14.941, "c": 6.798}, "sites": [["Cs", "8j", 0.169, 0.3541, 0], ["Be", "4a", 0, 0, 0.25], ["Te", "8j", 0.1644, 0.0919, 0]], "relaxed_in": "r²SCAN+rVV10", "starting_structure": "a calculated one, made by putting other elements into a structure from the Materials Project or the Crystallography Open Database and relaxing it with the learned potential PET-OMat"}, "values": {"electron_mass_mₑ": 0.7, "electron_masses_by_direction_mₑ": {"along c": 0.57, "along b": 0.74, "along a": 0.84}, "electron_density_of_states_mass_mₑ": 1.5, "effective_density_of_conduction_states_at_300_K_per_cm3": 4.6e+19, "conduction_bottom_at": "zone-boundary point k = (0, 1, 0)", "distance_to_the_next_conduction_band_eV": 0.04, "hole_mass_mₑ": 1.4, "hole_masses_by_direction_mₑ": {"along c": 0.88, "along a": 1.5, "along b": 2.4}, "hole_density_of_states_mass_mₑ": 1.6, "effective_density_of_valence_states_at_300_K_per_cm3": 5.1e+19, "valence_top_at": "zone-boundary point k = (0, 1, 0)", "distance_to_the_next_valence_band_eV": 0.09}, "ground_state": {"method": "r²SCAN+rVV10", "program": "dft", "energy_above_hull_meV_per_atom": 0, "magnetic_order": "none"}, "notes_on_the_results": {"notes": ["HSE06 puts the conduction bottom at Γ, so the electrons' masses may differ from these.", "The remaining notes are on the crystal's structure and ground state.", "An estimate puts this formula's other structure higher. It rests on a stored DFT result in the DFT code's r²SCAN, shifted by a fit to the scale of the DFT code's r²SCAN+rVV10. Only the shift depends on a structure that a learned potential relaxed."]}, "run_times": {"this_property": ["r²SCAN+rVV10 single point with band energies (10 atoms, 32 k-points, bands at 30 k-points): 22 s on 4 vCPUs (Intel Xeon).", "r²SCAN+rVV10 single point with band energies, 5 runs (10 atoms, 32 k-points): from 10 s (bands at 255 k-points) to 36 s (bands at 320 k-points) on 16 vCPUs, summing to 1.7 min.", "BoltzTraP2, band interpolation and Boltzmann transport (10 atoms, 6 bands, 690 irreducible k-points): 18 s on 4 vCPUs (AMD EPYC).", "Together these used 30 vCPU-minutes."]}}